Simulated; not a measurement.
{"formula": "CsHoCoSe3", "space_group": "Cmcm", "property": "orbital make-up of the electronic states", "method": {"name": "r²SCAN+rVV10, with Löwdin's projections of the states", "program": "our DFT code", "known_error": "In our tests on 61 crystals, our DFT code and VASP agreed within 0.05 eV on a centre and 1 point on a share nine times in ten, but another choice of orbitals often changes a share by 10 to 60% of itself, and typically moves a centre by 0.1 eV, or by 0.3 for an early metal's d and 0.7 for a metal's p."}, "notes": ["Our DFT code projects the states on free atoms' orbitals, made orthogonal by Löwdin's method, and our own script averages over energy, so counts and shares are approximate.", "A shell's centre is the mean energy of the middle 80% of its filled states, over all its element's atoms, and its marks are the means around their 10% and 90% points. Its count includes its share of the bonds, so a formally empty shell has one too.", "Energies are from the valence-band top, and states are counted down to −12 eV, or −17 for Cs 5p, Ho 5d and Se 4p. A shell may have gaps between its marks, so its centre is a mean and needn't be a level. Weight in a distant band can pull a mark far out, and the centre too.", "The shares of the highest filled and the lowest empty state are means over any states that are degenerate with them. Those within 0.3 eV can differ, since a flatter band nearby can outweigh that state.", "The rest of the states lies in shells that aren't named, such as most elements' outer s, or in no orbital, as between the atoms. Most metals' empty p shells aren't projected on, so their neighbours' counts and shares take in part of that weight.", "The empty d shell of Cs isn't projected on, so the other atoms' shares take in part of that weight.", "The d shell of Ho is wide enough to take in part of the neighbours' states, so its weight in the filled states can be too high.", "These states are calculated without spin–orbit coupling, which would split Cs 5p and Se 4p.", "The remaining notes are on the crystal's structure and ground state.", "Ho is calculated as trivalent, with its 4f electrons held in the core, so their moment and levels are left out. Its PAW file is pslibrary's, regenerated with an added f projector that was set by agreement with VASP.", "r²SCAN's large moments can open a gap in a chalcogenide or pnictide of Fe, Co or Ni that is really a metal, as FeSe is, though a real gap may also be over twice as wide.", "r²SCAN+rVV10 can choose the wrong magnetic order, or give one to a crystal that really has none."], "structure": {"cell": {"a": 4.074, "b": 15.809, "c": 10.758}, "sites": [["Cs", "4c", 0, 0.2598, 0.25], ["Ho", "4a", 0, 0, 0], ["Co", "4c", 0, 0.5356, 0.25], ["Se", "4c", 0, 0.9468, 0.25], ["Se", "8f", 0, 0.3824, 0.5618]], "relaxed_in": "r²SCAN+rVV10", "starting_structure": "a calculated one from the Materials Project"}, "values": {"filled_shells": {"Cs 5p": {"electrons_per_atom": 6.0, "centre_eV": -8.23, "lower_mark_eV": -8.6, "upper_mark_eV": -7.9}, "Ho 5d": {"electrons_per_atom": 1.9, "centre_eV": null, "lower_mark_eV": null, "upper_mark_eV": -1.1}, "Co 3d": {"electrons_per_atom": 7.4, "centre_eV": -2.48, "lower_mark_eV": -4.1, "upper_mark_eV": -0.5}, "Se 4p": {"electrons_per_atom": 4.8, "centre_eV": -2.26, "lower_mark_eV": -4.1, "upper_mark_eV": -0.7}}, "shares_within_0.3_eV_of_the_valence_band_top_percent": {"Se 4p": 52, "Co 3d": 44, "Ho 5d": 2, "the rest": 2}, "shares_within_0.3_eV_of_the_conduction_band_bottom_percent": {"Co 3d": 63, "Se 4p": 17, "Ho 5d": 15, "the rest": 6}, "shares_of_the_highest_filled_state_percent": {"Se 4p": 56, "Co 3d": 42, "Ho 5d": 1, "the rest": 1}, "shares_of_the_lowest_empty_state_percent": {"Co 3d": 59, "Ho 5d": 22, "Se 4p": 15, "the rest": 4}}, "ground_state": {"method": "r²SCAN+rVV10", "program": "our DFT code", "energy_above_hull_meV_per_atom": 0, "magnetic_order_without_4f_moments": "antiferromagnetic"}, "notes_on_the_results": {"notes": ["Part of Ho 5d lies far down, among the s bands, which pull its lower mark down to −11.8 eV, and can pull its centre too, which comes out at −3.41 eV, so neither is given as a value.", "The highest energy at which Cs 5p holds most of the states is −7.83 eV, and the next band begins 2.95 eV above that."]}, "run_times": {"this_property": ["Our DFT code, r²SCAN+rVV10 single point with density of states (24 atoms, 48 k-points, 294-point k-mesh for the density of states, spin-polarised): 3.1 min on 16 vCPUs (AMD EPYC)."]}}